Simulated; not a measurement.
{"formula": "ZrTa3V8", "space_group": "P3m1", "property": "Bader charges", "method": {"name": "r²SCAN, with Bader's analysis of the density", "program": "our DFT code", "known_error": "In our tests on over 100 crystals, our DFT code's and VASP's mean charges of an element differed by 0.01 e in the median, and by about 0.3 e at most, in perchlorates, where our DFT code's match a calculation with all the electrons."}, "notes": ["Sites are numbered by element in the order of the structure's list, and are given only where an element's atoms differ by 0.05 e or more.", "A Bader charge is not an oxidation state: in a salt it's usually smaller, and in an alloy it also counts how the atoms share the space.", "Our own script averages the atoms' charges, and gives any maximum of the density on a bond between two like atoms of a non-metal or metalloid to those atoms.", "Electrons between the atoms, as in an electride, count as an atom's unless the density has a maximum there.", "The values leave out spin–orbit coupling."], "values": {"mean_charges_e": {"Zr": 1.15, "Ta": 0.1, "V": -0.18}, "charges_of_unlike_sites_e": {"Ta1": 0.13, "Ta2": 0.22, "Ta3": -0.06, "V1": -0.15, "V2": -0.32, "V3": -0.21, "V4": -0.12}, "mean_basin_volumes_Å3": {"Zr": 14.7, "Ta": 18.8, "V": 14.0}}, "structure": {"cell": {"a": 5.092, "c": 8.16}, "sites": [["Zr", "1a", 0, 0, 0], ["Ta", "1a", 0, 0, 0.3805], ["Ta", "1b", "1/3", "2/3", 0.5005], ["Ta", "1b", "1/3", "2/3", 0.8697], ["V", "1c", "2/3", "1/3", 0.4383], ["V", "1c", "2/3", "1/3", 0.9367], ["V", "3d", 0.4965, 0.5035, 0.1926], ["V", "3d", 0.836, 0.164, 0.6825]], "relaxed_in": "r²SCAN", "starting_structure": "a calculated one from the Alexandria database"}, "ground_state": {"method": "r²SCAN", "program": "our DFT code", "energy_above_hull_meV_per_atom": 33, "magnetic_order": "none"}, "run_times": {"this_property": ["Our DFT code, r²SCAN single point with Bader charges (12 atoms, 576 k-points): 85 s on 4 vCPUs (AMD EPYC)."]}}